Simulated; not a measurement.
{"formula": "Ba2Cr7O14", "space_group": "R-3m", "property": "relaxed structure and formation energy", "method": {"name": "r²SCAN+U (U = 1 eV on Cr)", "program": "dft", "known_error": "On oxides and halides with a U in our tests, it missed measured formation enthalpies by 0.03 eV per atom and volumes by 1% on average. Its competing phases and elements may have used any of our builds. Put on one zero, their energies agreed within 0.13 meV per atom in nine of ten, but about one magnetic run in fifty ended in another state."}, "notes": ["A learned potential took the relaxation's first steps, and DFT finished it. No distortion of lower symmetry was looked for, except any that an order of spins or orbitals brings, so the crystal may be unstable against one.", "The hull is built from a list of measured and predicted phases of these elements, in the same method. Most of those were relaxed by a learned potential and then loosely by DFT, which in a few left the potential's cell as it was.", "The energies of the metals with a U, and of O₂, F₂ and Cl₂, each have a shift that is fitted to measured formation enthalpies.", "The states at the Fermi level are averaged over about 0.1 eV.", "A label such as Cr1 counts that element's sites, in the structure's order.", "The formation energy is relative to bcc Ba, Cr's fitted energy and O₂'s fitted energy.", "Our list of phases has no other structure of this formula, so none was compared.", "r²SCAN+U can choose the wrong magnetic order, or give one to a crystal that really has none."], "caution": "Some of these results are doubtful; see the notes after them.", "structure": {"cell": {"a": 5.783, "c": 27.567}, "sites": [["Ba", "6c", 0, 0, 0.29], ["Cr", "6c", 0, 0, 0.062], ["Cr", "6c", 0, 0, 0.4273], ["Cr", "9d", 0.5, 0, 0.5], ["O", "6c", 0, 0, 0.1291], ["O", "18h", 0.1599, 0.8401, 0.2052], ["O", "18h", 0.1627, 0.8373, 0.6184]], "relaxed_in": "r²SCAN+U (U = 1 eV on Cr)", "before_relaxation": {"source": "a calculated one from the Materials Project", "space_group": "R-3m", "cell": {"a": 5.887, "c": 28.072}, "sites": [["Ba", "6c", 0, 0, 0.2891], ["Cr", "6c", 0, 0, 0.0621], ["Cr", "6c", 0, 0, 0.4274], ["Cr", "9d", 0.5, 0, 0.5], ["O", "6c", 0, 0, 0.1293], ["O", "18h", 0.1592, 0.8408, 0.2053], ["O", "18h", 0.1625, 0.8375, 0.6183]]}}, "values": {"formation_energy_eV_per_atom": -2.454, "energy_above_hull_meV_per_atom": 33, "band_gap_eV": 0.0, "states_at_fermi_level_per_eV_per_atom": 0.13, "unenhanced_sommerfeld_coefficient_mJ_per_K2_per_mol_of_atoms": 0.3, "density_g_per_cm3": 5.38, "volume_Å3_per_atom": 11.57, "magnetic_order": "ferromagnetic", "kind_of_order_is_decided_in_this_method": false, "net_moment_μB_per_formula_unit": 18.0, "dimensions_of_bonding": 3, "is_polar": false, "nearest_neighbours_Å": {"Cr–O": 1.75, "Ba–O": 2.83}, "neighbours": {"Ba": "12 O (3 at 2.83, 6 at 2.90 and 3 at 3.01 Å) [BaO₁₂ cuboctahedron]", "Cr1": "4 O (3 at 1.75 and 1 at 1.85 Å) [CrO₄ tetrahedron, angles 103 to 115°]", "Cr2": "6 O (3 at 1.98 and 3 at 2.06 Å) [CrO₆ octahedron, angles 86 to 99°]", "Cr3": "6 O (4 at 1.95 and 2 at 1.96 Å) [CrO₆ octahedron, angles 85 to 95°]", "O1": "4 Cr (1 at 1.85 and 3 at 1.96 Å)", "O2": "3 Cr (2 at 1.95 and 1 at 1.98 Å) and 1 Ba at 2.83 Å", "O3": "2 Cr at 1.75 and 2.06 Å (130° apart) and 3 Ba (2 at 2.90 and 1 at 3.01 Å)"}, "shortest_distances_of_other_pairs_Å": {"Cr–Cr": 2.89, "Ba–Cr": 3.38}, "lowest_mixture_of_other_formulas": [{"formula": "Cr2O3", "space_group": "R-3c", "share_of_atoms": 0.609, "formation_energy_eV_per_atom": -2.375, "structure_is_from": "the Materials Project"}, {"formula": "Ba3Cr2O8", "space_group": "C2", "share_of_atoms": 0.339, "formation_energy_eV_per_atom": -2.686, "structure_is_from": "the Materials Project"}, {"formula": "BaCrO4", "space_group": "Pnma", "share_of_atoms": 0.052, "formation_energy_eV_per_atom": -2.51, "structure_is_from": "the Materials Project"}], "energy_above_that_mixture_meV_per_atom": 33}, "measured": ["Measured: volume 11.13 Å³/atom (diffraction)."], "notes_on_the_results": {"notes": ["Through its 12 O, Ba shares faces with 3 Ba and 4 Cr, edges with 6 Cr, and corners with 6 Ba and 3 Cr. Through its 4 O, Cr1 shares edges with 3 Ba, and corners with 3 Ba and 6 Cr (Cr–O–Cr 122 to 130°). Through its 6 O, Cr2 shares faces with 4 Ba, and corners with 9 Cr (Cr–O–Cr 127 to 130°). Through its 6 O, Cr3 shares edges with 2 Ba and 4 Cr, and corners with 6 Cr (Cr–O–Cr 122 to 127°).", "The relaxed crystal is itself among the listed phases, one from the Materials Project, and the Materials Project or the COD lists a sample in its space group.", "The magnetic order is undecided, since the lowest states are too close to rank with confidence.", "Occupations of the d shells' natural orbitals, out of 1 for each spin, with U = 1 eV on Cr: Cr1, majority 0.97 × 2, 0.42 × 2, 0.35 and minority 0.30 × 2, 0.26, 0.17 × 2; Cr2, majority 0.97 × 2, 0.95, 0.34 × 2 and minority 0.22 × 2, 0.08 × 3; Cr3, majority 0.98, 0.97, 0.83, 0.38, 0.32 and minority 0.27, 0.24, 0.12, 0.09 × 2.", "The electrons with a U may settle in several states, and this is the lowest that a search found in this cell.", "Any gap is under 0.05 eV. Its Fermi level lies about 0.3 eV below a gap of about 1.1 eV, with 1 hole between them for every 23 atoms.", "The crystal comes out as a metal with its U, which suits insulators: a U favours moments, and an order of charges or orbitals that would open a gap can be missed."]}, "run_times": {"relaxation_and_ground_state": ["The learned potential PET-OMat, first guess at the structure, which DFT may not use (23 atoms): 9 s on 4 vCPUs (AMD EPYC).", "r²SCAN+U single point, 15 runs (23 atoms): from 11 s (25 k-points, spin-polarised, light settings) to 89 s (32 k-points, spin-polarised) on 4 vCPUs, summing to 8.9 min.", "r²SCAN+U single point, 36 runs (spin-polarised): from 7 s (23 atoms, 108 k-points, light settings) to 54 s (46 atoms, 54 k-points, light settings) on 16 vCPUs, summing to 12 min.", "r²SCAN+U search for the lowest filling of the orbitals, 2 runs (23 atoms, 16 k-points, spin-polarised, light settings): 14 to 60 s each on 4 vCPUs.", "r²SCAN+U relaxation, 3 runs (23 atoms, 196 k-points, spin-polarised): from 28 s (6 steps) to 74 s (7 steps) on 16 vCPUs (AMD EPYC), summing to 2.7 min.", "r²SCAN+U single point with band energies, 2 runs (23 atoms, 392 k-points, spin-polarised): 26 s (bands at 8 k-points) and 45 s (bands at 99 k-points) on 16 vCPUs.", "Together these used 4.9 vCPU-hours."]}}